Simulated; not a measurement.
{"formula": "SrCaAg3", "space_group": "Cmcm", "property": "electric field gradients and quadrupole couplings", "method": {"name": "r²SCAN", "program": "dft", "known_error": "In our tests on 74 crystals, 83 quadrupole couplings of various elements lay typically 10% from the measured ones, and within 25% four times in five, though small ones can be far off."}, "notes": ["The gradients are for atoms at rest. Vzz is the tensor's principal value of largest size. A coupling is the size of eQVzz/h, for the isotope's tabulated quadrupole moment Q (Stone, IAEA, INDC(NDS)-0833, 2021). A site's number counts its element's sites in the structure's order."], "caution": "Some of these results are doubtful; see the notes after them.", "structure": {"cell": {"a": 4.083, "b": 28.073, "c": 4.672}, "sites": [["Sr", "4c", 0, 0.0743, 0.25], ["Ca", "4c", 0, 0.7933, 0.25], ["Ag", "4c", 0, 0.3769, 0.25], ["Ag", "4c", 0, 0.4747, 0.25], ["Ag", "4c", 0, 0.6781, 0.25]], "relaxed_in": "r²SCAN", "starting_structure": "a calculated one from the Alexandria database"}, "values": {"sites": {"Sr": {"Vzz_1e21_V_per_m2": 0.78, "asymmetry": 0.69, "isotope": "87Sr", "quadrupole_coupling_size_MHz": 5.74, "highest_NQR_line_MHz": 0.919}, "Ca": {"Vzz_1e21_V_per_m2": 0.39, "asymmetry": 0.88, "Vzz_axis": "along c", "isotope": "43Ca", "quadrupole_coupling_size_MHz": 0.386, "highest_NQR_line_MHz": 0.076}, "Ag1": {"Vzz_1e21_V_per_m2": 8.57, "asymmetry": 0.21}, "Ag2": {"Vzz_1e21_V_per_m2": 8.58, "asymmetry": 0.13}, "Ag3": {"Vzz_1e21_V_per_m2": 5.27, "asymmetry": 0.5}}}, "ground_state": {"method": "r²SCAN", "program": "dft", "energy_above_hull_meV_per_atom": 13, "magnetic_order": "none"}, "notes_on_the_results": {"notes": ["At Ca, a coarser mesh of k-points changes the gradient by 5%.", "At Sr, Ag1, Ag2 and Ag3, a coarser mesh of k-points may change the gradient by up to a quarter, or by 0.04 × 10²¹ V/m² where it is small.", "Where the asymmetry is near 1, Vzz's sign and axis say little."]}, "run_times": {"this_property": ["r²SCAN single point with electric field gradients, 2 runs (10 atoms): 18 s (800 k-points) and 24 s (1,440 k-points) on 16 vCPUs (AMD EPYC)."]}}